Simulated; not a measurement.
{"formula": "KMg2Cd2As3", "space_group": "R-3m", "property": "relaxed structure and formation energy", "method": {"name": "r²SCAN+rVV10", "program": "dft"}, "notes": ["A learned potential took the relaxation's first steps, and DFT finished it. No distortion of lower symmetry was looked for, except any that an order of spins or orbitals brings, so the crystal may be unstable against one.", "The hull is built from a list of measured and predicted phases of these elements, in the same method. Most of those were relaxed by a learned potential and then loosely by DFT, which in a few left the potential's cell as it was.", "A label such as As1 counts that element's sites, in the structure's order.", "The formation energy is relative to bcc K, hcp Mg, hcp Cd and grey As.", "Our list of phases has no other structure of this formula, so none was compared."], "caution": "Some of these results are doubtful; see the notes after them.", "structure": {"cell": {"a": 4.43, "c": 35.609}, "sites": [["K", "3a", 0, 0, 0], ["Mg", "6c", 0, 0, 0.1984], ["Cd", "6c", 0, 0, 0.4116], ["As", "3b", 0, 0, 0.5], ["As", "6c", 0, 0, 0.2711]], "relaxed_in": "r²SCAN+rVV10", "before_relaxation": {"source": "a calculated one, made by putting other elements into a structure from the Materials Project or the Crystallography Open Database and relaxing it with the learned potential PET-OMat", "space_group": "R-3m", "cell": {"a": 4.486, "c": 36.448}, "sites": [["K", "3a", 0, 0, 0], ["Mg", "6c", 0, 0, 0.1979], ["Cd", "6c", 0, 0, 0.4139], ["As", "3b", 0, 0, 0.5], ["As", "6c", 0, 0, 0.2699]]}}, "values": {"formation_energy_eV_per_atom": -0.582, "energy_above_hull_meV_per_atom": 0, "cohesive_energy_eV_per_atom": 2.63, "band_gap_eV": 0.62, "gap_is_direct": true, "least_direct_gap_eV": 0.62, "density_g_per_cm3": 4.42, "volume_Å3_per_atom": 25.21, "magnetic_order": "none", "dimensions_of_bonding": 3, "is_polar": false, "nearest_neighbours_Å": {"Mg–As": 2.59, "Cd–As": 2.62, "K–As": 3.38}, "neighbours": {"K": "6 As at 3.38 Å [KAs₆ octahedron, angles 82 to 98°]", "Mg": "4 As (1 at 2.59 and 3 at 2.80 Å) and 3 Cd at 3.26 Å [MgAs₄ tetrahedron, angles 105 to 114°]", "Cd": "4 As (3 at 2.62 and 1 at 3.15 Å) and 3 Mg at 3.26 Å [CdAs₄ tetrahedron, uneven bonds, angles 103 to 115°]", "As1": "6 Mg at 2.80 Å and 2 Cd at 3.15 Å", "As2": "1 Mg at 2.59 Å, 3 Cd at 2.62 Å and 3 K at 3.38 Å"}, "shortest_distances_of_other_pairs_Å": {"Mg–Mg": 3.41, "K–Cd": 3.78}, "lowest_mixture_of_other_formulas": [{"formula": "Mg3As2", "space_group": "Ia-3", "share_of_atoms": 0.417, "formation_energy_eV_per_atom": -0.78, "structure_is_from": "the Materials Project"}, {"formula": "KCd4As3", "space_group": "R-3m", "share_of_atoms": 0.333, "formation_energy_eV_per_atom": -0.335, "structure_is_from": "the Materials Project"}, {"formula": "KCdAs", "space_group": "P4/nmm", "share_of_atoms": 0.25, "formation_energy_eV_per_atom": -0.555, "structure_is_from": "the Materials Project"}], "energy_above_that_mixture_meV_per_atom": -7}, "notes_on_the_results": {"notes": ["With a gap as narrow as this crystal's, r²SCAN+rVV10 can put the wrong valley lowest, as it does in Ge.", "Through its 4 As, Mg shares edges with 3 Mg and 3 Cd, and corners with 9 Mg (Mg–As–Mg 105 to 180°) and 3 Cd. Through its 4 As, Cd shares edges with 3 Mg, and corners with 3 Mg and 7 Cd (Cd–As–Cd 115 to 180°). That count leaves out K.", "The relaxed crystal is itself among the listed phases, one from our own calculations.", "No moments survive from a start with parallel spins.", "The band gap is direct, at Γ.", "At its size, the gap in r²SCAN+rVV10 is typically 20 to 40% too narrow, by our tests, and can be under half the real one."], "on_the_method": {"known_error": "On compounds with a large volume per atom in our tests, it missed measured formation enthalpies by 0.06 eV per atom and volumes by 1.7% on average. Its competing phases and elements may have used any of our builds. Put on one zero, their energies agreed within 0.13 meV per atom in nine of ten, but about one magnetic run in fifty ended in another state."}}, "run_times": {"relaxation_and_ground_state": ["r²SCAN+rVV10 single point, 3 runs (8 atoms): from 12 s (50 k-points, spin-polarised) to 28 s (392 k-points) on 4 vCPUs (Intel Xeon), summing to 53 s.", "r²SCAN+rVV10 relaxation (8 atoms, 100 k-points, 5 steps): 12 s on 4 vCPUs (Intel Xeon).", "r²SCAN+rVV10 single point with band energies (8 atoms, 121 k-points, bands at 88 k-points): 8 s on 16 vCPUs (Intel Xeon).", "r²SCAN+rVV10 single point with band energies (8 atoms, 121 k-points, bands at 3 k-points): 9 s on 4 vCPUs (Intel Xeon).", "Together these used 7.1 vCPU-minutes."]}}